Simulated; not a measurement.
{"formula": "Rb2TlCo2F7", "space_group": "Imm2", "property": "effective masses", "method": {"name": "r²SCAN+U without spin–orbit coupling or phonons, as the bare bands' conductivity masses, averaged over each edge's carriers at 300 K", "program": "The DFT code and BoltzTraP2 26.3.1"}, "notes": ["A carrier's mass is the harmonic mean over directions.", "The distance to the next band is the least at one k-point, among the states within 0.1 eV of the edge.", "Spin–orbit coupling on its heavy atoms can change the masses markedly.", "The moments are held in their order, which a real crystal may have lost at 300 K. Another order, even of nearly the same energy, can halve or double a heavy mass.", "Values are capped at 50 mₑ. A heavier mass is only rough, and the interpolation's noise can make it far too light.", "These masses can depend strongly on the U, and with the same U two codes differed by a quarter in one of our tests. Real carriers in such a crystal may hop as small polarons, which are left out.", "The remaining notes are on the crystal's structure and ground state.", "In our tests on five chlorides and bromides, the gap in r²SCAN with a U was up to 1.5 eV too narrow. We have tested no fluoride, whose gap may be several eV too narrow.", "r²SCAN+U can choose the wrong magnetic order, or give one to a crystal that really has none.", "With a U, an order of the d orbitals can distort a crystal far more than it really does."], "caution": "Some of these results are doubtful; see the notes after them.", "structure": {"cell": {"a": 4.136, "b": 21.992, "c": 4.137}, "sites": [["Rb", "4d", 0, 0.1851, 0], ["Tl", "2a", 0, 0, 0.0062], ["Co", "4d", 0, 0.4059, 0.0018], ["F", "2b", 0, 0.5, 0.997], ["F", "4d", 0, 0.0945, 0.5008], ["F", "4d", 0, 0.3137, 0.004], ["F", "4d", 0, 0.4054, 0.5016]], "relaxed_in": "r²SCAN+U (U = 2.3 eV on Co)", "starting_structure": "a calculated one from the Alexandria database"}, "values": {"electron_mass_mₑ": "over 50", "electron_masses_by_direction_mₑ": {"along a": "over 50", "along c": "over 50", "along b": "over 50"}, "electron_density_of_states_mass_mₑ": 37, "effective_density_of_conduction_states_at_300_K_per_cm3": 5.8e+21, "distance_to_the_next_conduction_band_of_its_spin_eV": 0.0, "hole_mass_mₑ": 36, "hole_masses_by_direction_mₑ": {"along c": 24, "along a": 24, "along b": "over 50"}, "hole_density_of_states_mass_mₑ": 31, "effective_density_of_valence_states_at_300_K_per_cm3": 4.2e+21, "distance_to_the_next_valence_band_of_its_spin_eV": 0.0}, "ground_state": {"method": "r²SCAN+U", "program": "dft", "energy_above_hull_meV_per_atom": 18, "magnetic_order": "antiferromagnetic"}, "notes_on_the_results": {"notes": ["Electrons: 220 mₑ along a, 270 along c and 20000 along b, with a harmonic mean of 360. Their density-of-states mass, with all bands and valleys, is 37.5 mₑ. At the edge's own wavevector, the next band of its spin lies 0.02 eV higher. Among the states within 0.1 eV of the edge, that vertical distance falls to zero.", "Holes: 23.7 mₑ along c, 24.4 along a and 7100 along b, with a harmonic mean of 36.0. Their density-of-states mass, with all bands and valleys, is 30.6 mₑ. Two bands of one spin meet at the edge, to within 5 meV.", "The magnetic cell is twice as large as the crystal's primitive cell. That folds the bands, so the next band can be the same one, brought from another wavevector.", "The remaining notes are on the crystal's structure and ground state.", "The crystal's structure is within 0.1 Å of space group I4/mmm.", "The crystal's relaxation began in space group I4/mmm with 12 atoms in the primitive cell, and didn't keep that symmetry."], "on_the_method": {"known_error": "We have no test on magnets or on bands as narrow as its electrons' and holes', whose masses depend strongly on the functional and the U, and whose real carriers often hop as small polarons."}}, "run_times": {"this_property": ["r²SCAN+U single point with band energies, 4 runs (24 atoms, 112 k-points, spin-polarised): from 60 s (bands at 68 k-points) to 8.2 min (bands at 320 k-points) on 16 vCPUs, summing to 20 min.", "BoltzTraP2, band interpolation and Boltzmann transport (24 atoms, 14 bands, 99 irreducible k-points): 6 s on 4 vCPUs (AMD EPYC).", "Together these used 5.3 vCPU-hours."]}}